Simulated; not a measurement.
{"formula": "C8HN4O2Rb", "space_group": "P2_1/c", "property": "refractive index and optical absorption", "method": {"name": "r²SCAN+rVV10 by independent particles, moved to HSE06's gap, without excitons, local fields, phonons or spin–orbit coupling", "program": "dft", "known_error": "In our tests on 54 crystals with direct gaps over 1.2 eV, it missed the refractive index measured below the gap by 3% on average, while Abbe numbers were about a quarter too high, and absorption near the edge was often only half the measured."}, "notes": ["Local fields, which are strong in a molecule or a molecular ion, would lower the index most along its bonds, and can halve the birefringence, though they hardly changed a carbonate's.", "The onsets share the error of HSE06's gap. In our tests on 150 semiconductors to which it gave 1 to 4 eV, HSE06 missed the measured gap by 0.3 eV on average, and was up to about 1 eV too narrow in ionic ones.", "The remaining notes are on the crystal's structure and ground state.", "The gap in r²SCAN+rVV10 is typically 20 to 30% too narrow, by our tests."], "values": {"refractive_index_at_long_wavelengths": 1.93, "electronic_permittivity": 3.71, "refractive_index_at_589_nm": 2.22, "refractive_index_at_589_nm_by_polarisation": {"at 34° from a": 1.53, "along b": 2.14, "at 28° from c": 2.8}, "birefringence_at_long_wavelengths": 0.686, "birefringence_at_589_nm": 1.271, "abbe_number": null, "onset_of_direct_absorption_at_1_per_μm_eV": 2.38, "onset_above_band_gap_eV": 0.17, "onset_of_direct_absorption_at_10_per_μm_eV": 2.41, "direct_absorption_at_589_nm_per_μm": 0, "efficiency_of_an_ideal_solar_cell_0.5_μm_thick_by_direct_absorption_percent": 11.9}, "structure": {"cell": {"a": 4.106, "b": 9.547, "c": 21.549, "beta": 96.1}, "sites": [["Rb", "4e", 0.1523, 0.11, 0.402], ["C", "4e", 0.1652, 0.1176, 0.2204], ["C", "4e", 0.275, 0.5157, 0.4375], ["C", "4e", 0.317, 0.2076, 0.6564], ["C", "4e", 0.3338, 0.7381, 0.9576], ["C", "4e", 0.3381, 0.0523, 0.1724], ["C", "4e", 0.3739, 0.5925, 0.6694], ["C", "4e", 0.396, 0.6464, 0.4198], ["C", "4e", 0.4336, 0.1551, 0.1324], ["O", "4e", 0.0452, 0.0616, 0.2635], ["O", "4e", 0.3615, 0.092, 0.6352], ["N", "4e", 0.1539, 0.2384, 0.7069], ["N", "4e", 0.1742, 0.093, 0.9498], ["N", "4e", 0.2727, 0.6485, 0.9909], ["N", "4e", 0.3965, 0.7137, 0.6679], ["H", "4e", 0.0626, 0.1625, 0.7333]], "relaxed_in": "r²SCAN+rVV10", "starting_structure": "a measured one from the Crystallography Open Database"}, "ground_state": {"method": "r²SCAN+rVV10", "program": "dft", "energy_above_hull_meV_per_atom": 286, "magnetic_order": "none"}, "notes_on_the_results": {"notes": ["Every transition is moved up by 0.64 eV, which makes the least direct gap 2.38 eV, as in HSE06. The band gap in HSE06 is 2.21 eV, and without phonons nothing is absorbed between the two.", "The transition across r²SCAN+rVV10's least direct gap, at Γ, is weak: its Kane energy 2|p|²/m is 0.01 eV, as a mean over polarisations. The first transition at that point whose mean Kane energy is 1 eV or more lies 0.06 eV higher. But absorption is strong just above that gap, so the transition across the least direct gap doesn't describe the edge.", "Some polarisation reaches 1 per μm at 2.38 eV, and at 2.62 eV all of them do, a spread of 0.24 eV. The first polarisation lies at 26° from c and the last at 32° from a, 89° apart.", "Up to 9 eV, the mean ε₂, smoothed by 0.1 eV, has 7 peaks, of which the lowest in energy and the most prominent are 4.2 at 2.8 eV, 3.1 at 4.8 eV, 4.0 at 6.1 eV and 3.0 at 7.8 eV.", "The mean index rises by 0.0079 from 656 to 486 nm, for an Abbe number of 154.4, which doesn't count, since the crystal absorbs at or near those wavelengths.", "Sunlight (AM1.5G) offers 10.4 mA/cm² above the band gap of 2.21 eV, of which a film 500 nm thick on a mirror, with no reflection at its front, absorbs 6.8 by direct transitions. With only the radiative loss of a perfect absorber with that gap, a film's efficiency would be 11.9%."]}, "run_times": {"this_property": ["HSE06 single point with band energies (64 atoms, 15 k-points, bands at 7 k-points): 46 s on 32 vCPUs (AMD EPYC).", "r²SCAN+rVV10 single point with independent-particle optics (64 atoms, 20 k-points, 10-point k-mesh for the optics, 331 bands, k·p interpolation between the k-points): 49 s on 16 vCPUs (AMD EPYC).", "r²SCAN+rVV10 single point with independent-particle optics (64 atoms, 20 k-points, 1 k-point for the optics, 89 empty bands): 41 s on 16 vCPUs (AMD EPYC).", "Together these used 49 vCPU-minutes."]}}